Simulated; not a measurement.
{"formula": "Nd5Bi3", "space_group": "P6_3/mcm", "property": "Bader charges", "method": {"name": "r²SCAN+rVV10, with Bader's analysis of the density", "program": "our DFT code", "known_error": "In our tests on ten compounds of lanthanides with 4f in the core, our DFT code's charge on the lanthanide was 0.03 to 0.08 e higher than VASP's, and no other element's differed by more."}, "notes": ["Sites are numbered by element in the order of the structure's list, and are given only where an element's atoms differ by 0.05 e or more.", "A Bader charge is not an oxidation state: in a salt it's usually smaller, and in an alloy it also counts how the atoms share the space.", "Our own script averages the atoms' charges, and gives any maximum of the density on a bond between two like atoms of a non-metal or metalloid to those atoms.", "Electrons between the atoms, as in an electride, count as an atom's unless the density has a maximum there.", "The values leave out spin–orbit coupling.", "The remaining notes are on the crystal's structure and ground state.", "Nd is calculated as trivalent, with its 4f electrons held in the core, so their moment and levels are left out. Its PAW file is pslibrary's, regenerated with an added f projector that was set by agreement with VASP.", "The ground state's values with spin–orbit coupling are our DFT code's without it, plus the changes that VASP finds in r²SCAN, since our DFT code can't add it with our PAW files that hold 4f electrons in the core."], "caution": "The crystal's structure or ground state is in some doubt; see the notes after the results.", "structure": {"cell": {"a": 9.449, "c": 6.536}, "sites": [["Nd", "4d", "1/3", "2/3", 0], ["Nd", "6g", 0.2488, 0, 0.25], ["Bi", "6g", 0.6141, 0, 0.25]], "relaxed_in": "r²SCAN+rVV10", "starting_structure": "a calculated one from the Materials Project"}, "values": {"mean_charges_e": {"Nd": 1.03, "Bi": -1.71}, "charges_of_unlike_sites_e": {"Nd1": 1.0, "Nd2": 1.05}, "mean_basin_volumes_Å3": {"Nd": 26.4, "Bi": 40.2}, "electrons_outside_the_atoms_per_formula_unit": 0.02}, "ground_state": {"method": "r²SCAN+rVV10", "program": "our DFT code", "energy_above_hull_meV_per_atom": 0, "magnetic_order_without_4f_moments": "none"}, "notes_on_the_results": {"notes": ["The density has maxima away from the nuclei, whose 0.02 electrons per formula unit belong to no atom.", "The remaining notes are on the crystal's structure and ground state.", "Learned potentials relaxed some other structures of this formula and put them higher, and DFT didn't calculate them, so one may still be lower."]}, "run_times": {"this_property": ["Our DFT code, r²SCAN+rVV10 single point with Bader charges (16 atoms, 216 k-points): 21 s on 16 vCPUs (AMD EPYC)."]}}